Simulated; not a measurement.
{"formula": "Pa2Se5", "space_group": "C2/c", "property": "electric field gradients and quadrupole couplings", "method": {"name": "r²SCAN+rVV10", "program": "dft", "known_error": "In our tests on 74 crystals, 83 quadrupole couplings of various elements lay typically 10% from the measured ones, and within 25% four times in five, though small ones can be far off."}, "notes": ["The gradients are for atoms at rest. Vzz is the tensor's principal value of largest size. A site's number counts its element's sites in the structure's order.", "Spin–orbit coupling is left out, which can move the gradients at and beside Pa. In our tests it moved some heavy elements' by next to nothing, and Bi's in Bi₂Se₃ by over half.", "The remaining notes are on the crystal's structure and ground state.", "Few compounds of Pa have been made, so a missing competing phase is likelier than usual.", "With spin–orbit coupling a gap in r²SCAN+rVV10 is usually too narrow, so it needn't be nearer the real one than the gap without."], "caution": "The crystal's structure or ground state is in some doubt; see the notes after the results.", "values": {"sites": {"Pa": {"Vzz_1e21_V_per_m2": null}, "Se1": {"Vzz_1e21_V_per_m2": 2.5, "asymmetry": 0.54, "Vzz_axis": "at 77° to its shortest bond (to Pa)"}, "Se2": {"Vzz_1e21_V_per_m2": 5.68, "asymmetry": 0.66, "Vzz_axis": "at 88° to its shortest bond (to Pa)"}, "Se3": {"Vzz_1e21_V_per_m2": 2.95, "asymmetry": 0.39, "Vzz_axis": "towards a neighbouring Pa"}}}, "structure": {"cell": {"a": 15.024, "b": 6.459, "c": 7.226, "beta": 96.58}, "sites": [["Pa", "8f", 0.1126, 0.2188, 0.0908], ["Se", "4e", 0, 0.9142, 0.25], ["Se", "8f", 0.0882, 0.3838, 0.4301], ["Se", "8f", 0.2198, 0.0857, 0.8164]], "relaxed_in": "r²SCAN+rVV10", "starting_structure": "a calculated one from the Alexandria database"}, "ground_state": {"method": "r²SCAN+rVV10", "program": "dft", "energy_above_hull_meV_per_atom": 0, "magnetic_order": "none"}, "notes_on_the_results": {"notes": ["In 10²¹ V/m², Vzz comes out as −14.1 (asymmetry 0.51) at Pa. That isn't given as a value, since the f shell may be partly filled, and this calculation can't be relied on for which of its orbitals are filled.", "By Löwdin's projections, Se1's p orbital along the axis of Vzz holds 1.44 electrons, and the two across it 1.45 each on average; Se2's p orbital along the axis of Vzz holds 1.41 electrons, and the two across it 1.45 each on average; Se3's p orbital along the axis of Vzz holds 1.39 electrons, and the two across it 1.46 each on average. These counts move charge from anions to cations, so they compare only between sites with like neighbours, and to about 0.03 electron. In our tests an imbalance of under 0.2 electron followed the gradient poorly.", "The remaining notes are on the crystal's structure and ground state.", "In r²SCAN+rVV10, a gap as narrow as this crystal's is often half the real one, or less.", "Spin–orbit coupling takes the ground state's density of states at the Fermi level from 0.00 to 0.27 per eV per atom."]}, "run_times": {"this_property": ["r²SCAN+rVV10 single point with electric field gradients (14 atoms, 120 k-points): 35 s on 16 vCPUs (Intel Xeon).", "r²SCAN+rVV10 single point (14 atoms, 120 k-points): 35 s on 16 vCPUs (Intel Xeon).", "Together these used 19 vCPU-minutes."]}}